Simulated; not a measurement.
{"material": "amorphous Al₀.₉Si₀.₁O₁.₅₅ on 4H-SiC", "family": "amorphous insulators on GaN and silicon carbide", "design": {"channel": "4H-SiC", "host": "Al", "guest": "Si", "share": 0.1, "nitrogen": 0}, "what": "one cell of amorphous Al₀.₉Si₀.₁O₁.₅₅", "formula": "Al44O76Si5", "method": "Quenched from the melt with the learned potential PET-MAD, which also gave the vibrations, and relaxed with its cell in r²SCAN (our DFT code). The gap with vibrations is from one snapshot, so its difference from the gap at rest is noisy. A gap is at Γ. It passes over one filled level for every 20 anions, and up to as many empty ones that are spread over fewer than ten atoms. Our DFT code is version 0.2.0, and VASP is version 6.6.1, in our patched build r10. PET-MAD gives forces in two ways, as the gradient of its energy and by a quicker direct prediction, which needn't agree with it. This cell was quenched with the gradient, and the glasses in the method's own check against measurements with the direct forces. The optical permittivity is from r²SCAN in VASP.", "check_against_measurements": {"summary": "Barriers for holes were compared with 18 photoemission values from three groups, mostly of simple oxides on GaN. A change of insulator within one group's values was 0.63 eV off, against 1.03 eV for predicting no change, but among the metal oxides alone it was hardly better than predicting no change. Barriers for electrons failed the same check (1.6 eV off, no better than no change), and oxynitrides, the interface's own dipole and the other properties are unchecked.", "properties": {"barrier for holes": {"bar": "missed, with an error in a change of 0.63 eV, where 0.5 was allowed and predicting no change gives 1.03", "least_change_taken_as_resolved": "0.65 eV"}}, "failed": {"barrier for electrons": "an error in a change of 1.63 eV, against a bar of 0.50 and 1.60 for predicting no change"}}, "known_limit": "Against 12 measured cases on GaN and SiC, ten of this method's conduction edges were within about 0.8 eV, as often high as low. MgO's was about 3 eV too low, and that of an oxide of Al and Ti 1.5 eV too high. So a change in the barrier for electrons between insulators was no better than predicting none.", "caveats": ["By our own rule, a cell is partly crystallised if its cations' strongest Bragg peak is over half a perfect crystal's. Glassy ones have 0.15 to 0.4 of it, and some lie between.", "The hybrid's gaps of these glasses can miss those of real films by about 2 eV either way. Silica's is 9.9 eV against a measured 8.9 (Afanas'ev and Stesmans, 2000), and MgO's barriers on GaN are 2.3 eV for holes and 0.1 for electrons, against a measured 1.2 and 2.8 (Supardan and colleagues, 2019)."], "quench_ps": 14.1, "partly_crystallised": false, "density_g_cm3": 2.954, "optical_permittivity_zz": 2.639, "gap_ev": {"r2scan": 4.526, "hse06": 5.613, "dielectric_dependent_pbe0": 7.676, "dielectric_dependent_pbe0_with_vibrations": 7.405}, "cations": {"Al": {"anions_around": 4.591, "median_bond_angstrom": 1.812}, "Si": {"anions_around": 4.0, "median_bond_angstrom": 1.618}}, "largest_force_left_ev_angstrom": 0.034, "structure_from_learned_potential": {"lattice_angstrom": [[11.257, 0.0, 0.0], [0.0, 11.257, 0.0], [0.0, 0.0, 11.257]], "sites_fractional": [["Al", 0.1155, 0.8254, 0.8177], ["O", 0.4883, 0.6664, 0.5915], ["O", 0.5633, 0.4474, 0.9132], ["O", 0.3426, 0.9541, 0.4149], ["Al", 0.5408, 0.6243, 0.7326], ["O", 0.0956, 0.3414, 0.3199], ["O", 0.8467, 0.5067, 0.8612], ["Al", 0.5917, 0.2262, 0.0287], ["O", 0.8166, 0.3676, 0.6414], ["Si", 0.8281, 0.474, 0.35], ["Al", 0.6816, 0.7471, 0.0731], ["O", 0.1896, 0.5013, 0.8966], ["O", 0.9861, 0.5098, 0.6645], ["Al", 0.3706, 0.0396, 0.1545], ["O", 0.2465, 0.0836, 0.5798], ["Al", 0.718, 0.7727, 0.6171], ["O", 0.7871, 0.7365, 0.4703], ["O", 0.7529, 0.2811, 0.8764], ["O", 0.0459, 0.0665, 0.6744], ["O", 0.7726, 0.9531, 0.8484], ["O", 0.8263, 0.3323, 0.3087], ["Al", 0.4664, 0.4103, 0.3234], ["O", 0.4813, 0.7216, 0.3634], ["Si", 0.4112, 0.6462, 0.4714], ["O", 0.5201, 0.0759, 0.3987], ["Al", 0.6357, 0.8822, 0.8631], ["O", 0.7035, 0.5391, 0.3591], ["O", 0.6542, 0.3472, 0.1041], ["Al", 0.2139, 0.0588, 0.7268], ["O", 0.1211, 0.1276, 0.3927], ["Al", 0.2854, 0.1671, 0.9242], ["Al", 0.6349, 0.1726, 0.3474], ["O", 0.4187, 0.5079, 0.4365], ["Al", 0.6284, 0.016, 0.5248], ["Al", 0.2076, 0.985, 0.3277], ["O", 0.1236, 0.8585, 0.3742], ["Al", 0.4001, 0.661, 0.9862], ["Al", 0.8878, 0.3598, 0.9006], ["O", 0.9127, 0.5101, 0.2338], ["O", 0.6842, 0.7491, 0.2327], ["Al", 0.9023, 0.6457, 0.5245], ["Al", 0.9832, 0.3524, 0.6326], ["Al", 0.2962, 0.4031, 0.1112], ["O", 0.5543, 0.6591, 0.0317], ["O", 0.1381, 0.2981, 0.6148], ["Al", 0.6063, 0.0122, 0.1149], ["O", 0.1539, 0.1408, 0.8547], ["Al", 0.0103, 0.1519, 0.807], ["O", 0.1623, 0.6866, 0.761], ["Al", 0.238, 0.2512, 0.3382], ["O", 0.4095, 0.6243, 0.8252], ["O", 0.7052, 0.071, 0.2341], ["O", 0.1535, 0.469, 0.123], ["O", 0.0521, 0.6977, 0.5272], ["Si", 0.1408, 0.5675, 0.0126], ["O", 0.7173, 0.143, 0.4867], ["Al", 0.1059, 0.604, 0.6429], ["O", 0.4994, 0.0534, 0.612], ["Al", 0.7837, 0.1178, 0.8858], ["O", 0.278, 0.703, 0.4755], ["O", 0.9676, 0.8694, 0.784], ["O", 0.361, 0.8176, 0.9715], ["Al", 0.809, 0.5133, 0.7087], ["O", 0.2428, 0.917, 0.7863], ["Al", 0.9159, 0.9059, 0.9578], ["O", 0.9331, 0.0778, 0.9181], ["Al", 0.8054, 0.3953, 0.1426], ["Al", 0.069, 0.4877, 0.2594], ["O", 0.331, 0.3592, 0.2537], ["O", 0.1232, 0.6185, 0.3206], ["O", 0.6843, 0.1049, 0.0032], ["O", 0.2365, 0.6714, 0.0527], ["O", 0.3898, 0.4974, 0.0274], ["O", 0.9101, 0.5061, 0.46], ["O", 0.2334, 0.5162, 0.6254], ["O", 0.0873, 0.8557, 0.9727], ["O", 0.8651, 0.9496, 0.1012], ["O", 0.3522, 0.1251, 0.7853], ["O", 0.4992, 0.1367, 0.1179], ["O", 0.4882, 0.9354, 0.2016], ["O", 0.9828, 0.303, 0.7911], ["Si", 0.149, 0.7256, 0.4116], ["Al", 0.5886, 0.4995, 0.0643], ["O", 0.0097, 0.6145, 0.0141], ["Al", 0.5955, 0.6298, 0.294], ["Al", 0.8608, 0.6041, 0.984], ["Al", 0.4167, 0.3831, 0.9031], ["O", 0.9563, 0.2362, 0.513], ["O", 0.5186, 0.9815, 0.8322], ["O", 0.9157, 0.3526, 0.048], ["Al", 0.7566, 0.2249, 0.6154], ["Al", 0.4794, 0.904, 0.3536], ["O", 0.828, 0.126, 0.72], ["O", 0.3304, 0.2663, 0.4784], ["O", 0.7471, 0.5461, 0.0809], ["O", 0.822, 0.6618, 0.6612], ["O", 0.6182, 0.8852, 0.4346], ["O", 0.6221, 0.8817, 0.0206], ["O", 0.6262, 0.7607, 0.7551], ["O", 0.5137, 0.2436, 0.8877], ["O", 0.5232, 0.5176, 0.2147], ["Al", 0.5066, 0.1288, 0.7541], ["Al", 0.8665, 0.9707, 0.714], ["O", 0.2869, 0.1232, 0.2581], ["O", 0.8137, 0.7527, 0.9804], ["Al", 0.2195, 0.8326, 0.0591], ["O", 0.6133, 0.2393, 0.6921], ["Al", 0.9733, 0.2361, 0.3513], ["O", 0.6454, 0.5026, 0.7189], ["Al", 0.278, 0.5491, 0.7767], ["Al", 0.7456, 0.8303, 0.356], ["Al", 0.2816, 0.362, 0.607], ["Al", 0.6315, 0.3564, 0.8016], ["O", 0.3117, 0.2979, 0.9963], ["O", 0.2471, 0.921, 0.182], ["O", 0.3576, 0.3958, 0.7546], ["O", 0.9342, 0.1336, 0.2438], ["O", 0.7484, 0.9273, 0.6158], ["Al", 0.1007, 0.1531, 0.5472], ["O", 0.5735, 0.3084, 0.3469], ["Si", 0.8508, 0.0222, 0.2229], ["O", 0.8559, 0.9288, 0.3313], ["Al", 0.3719, 0.9441, 0.8807], ["Al", 0.386, 0.0911, 0.4978], ["O", 0.325, 0.0394, 0.9998]]}, "structure_after_r2scan": {"lattice_angstrom": [[10.971, 0.047, 0.099], [0.047, 11.187, -0.371], [0.099, -0.371, 11.662]], "sites_fractional": [["Al", 0.1117, 0.8256, 0.8122], ["O", 0.5216, 0.677, 0.5914], ["O", 0.5616, 0.452, 0.9098], ["O", 0.3443, 0.9731, 0.4104], ["Al", 0.539, 0.6182, 0.7419], ["O", 0.0978, 0.331, 0.3328], ["O", 0.8499, 0.5159, 0.8466], ["Al", 0.5855, 0.2338, 0.0279], ["O", 0.816, 0.3622, 0.6432], ["Si", 0.8172, 0.4405, 0.3576], ["Al", 0.6795, 0.7531, 0.0737], ["O", 0.1816, 0.5053, 0.9074], ["O", 0.9832, 0.5094, 0.6541], ["Al", 0.359, 0.0493, 0.1505], ["O", 0.2622, 0.1026, 0.5933], ["Al", 0.6799, 0.754, 0.6063], ["O", 0.7822, 0.7388, 0.4574], ["O", 0.7597, 0.2821, 0.8722], ["O", 0.0622, 0.0566, 0.6704], ["O", 0.7647, 0.9561, 0.8529], ["O", 0.8163, 0.2965, 0.367], ["Al", 0.4806, 0.4196, 0.3171], ["O", 0.4977, 0.7141, 0.3731], ["Si", 0.4299, 0.6474, 0.4745], ["O", 0.5284, 0.0984, 0.4086], ["Al", 0.6336, 0.8739, 0.8755], ["O", 0.6993, 0.5244, 0.358], ["O", 0.6558, 0.362, 0.0919], ["Al", 0.219, 0.0574, 0.7271], ["O", 0.1116, 0.1054, 0.4058], ["Al", 0.2723, 0.1674, 0.9304], ["Al", 0.6646, 0.1878, 0.362], ["O", 0.435, 0.5058, 0.4436], ["Al", 0.6291, 0.0143, 0.528], ["Al", 0.2038, 0.9826, 0.33], ["O", 0.1385, 0.8454, 0.3762], ["Al", 0.3915, 0.667, 0.9854], ["Al", 0.8943, 0.3685, 0.8812], ["O", 0.8972, 0.4556, 0.2345], ["O", 0.6926, 0.747, 0.2274], ["Al", 0.8949, 0.6456, 0.5099], ["Al", 0.9858, 0.3494, 0.6325], ["Al", 0.2978, 0.4098, 0.1163], ["O", 0.5457, 0.6693, 0.0329], ["O", 0.1395, 0.301, 0.6049], ["Al", 0.6076, 0.0281, 0.1173], ["O", 0.1484, 0.1481, 0.8485], ["Al", 0.0026, 0.1417, 0.7948], ["O", 0.1534, 0.679, 0.7632], ["Al", 0.2538, 0.2672, 0.3395], ["O", 0.4011, 0.6196, 0.8271], ["O", 0.7099, 0.0764, 0.2375], ["O", 0.1482, 0.4731, 0.1314], ["O", 0.0521, 0.696, 0.5289], ["Si", 0.1333, 0.5699, 0.0271], ["O", 0.7295, 0.1299, 0.495], ["Al", 0.1059, 0.6028, 0.6362], ["O", 0.4962, 0.0499, 0.6127], ["Al", 0.784, 0.121, 0.8915], ["O", 0.2883, 0.6978, 0.4861], ["O", 0.9611, 0.864, 0.776], ["O", 0.3516, 0.822, 0.9645], ["Al", 0.8045, 0.5135, 0.6994], ["O", 0.241, 0.9135, 0.7809], ["Al", 0.9144, 0.914, 0.9531], ["O", 0.9359, 0.0791, 0.9162], ["Al", 0.8069, 0.4204, 0.1087], ["Al", 0.0616, 0.4716, 0.2718], ["O", 0.3359, 0.3726, 0.2539], ["O", 0.1252, 0.6029, 0.3322], ["O", 0.6907, 0.1174, 0.0124], ["O", 0.2312, 0.6792, 0.059], ["O", 0.3893, 0.5021, 0.0312], ["O", 0.9164, 0.5042, 0.4414], ["O", 0.2398, 0.5146, 0.6304], ["O", 0.0809, 0.8592, 0.963], ["O", 0.8676, 0.9543, 0.0953], ["O", 0.3556, 0.1107, 0.8027], ["O", 0.4893, 0.1453, 0.108], ["O", 0.4842, 0.9557, 0.1994], ["O", 0.9869, 0.2973, 0.7773], ["Si", 0.1576, 0.7164, 0.4189], ["Al", 0.5775, 0.5105, 0.0582], ["O", 0.9999, 0.6228, 0.0324], ["Al", 0.6093, 0.6306, 0.293], ["Al", 0.8606, 0.616, 0.9687], ["Al", 0.4116, 0.3835, 0.9027], ["O", 0.9535, 0.2182, 0.5303], ["O", 0.5202, 0.9745, 0.8353], ["O", 0.926, 0.3755, 0.0216], ["Al", 0.7778, 0.2104, 0.6193], ["Al", 0.4884, 0.9501, 0.3456], ["O", 0.8395, 0.1095, 0.7221], ["O", 0.337, 0.2716, 0.4768], ["O", 0.7467, 0.5638, 0.0672], ["O", 0.8001, 0.6512, 0.6363], ["O", 0.6213, 0.9007, 0.4151], ["O", 0.6206, 0.8901, 0.0282], ["O", 0.6246, 0.7499, 0.7719], ["O", 0.5173, 0.2451, 0.8872], ["O", 0.5267, 0.525, 0.2106], ["Al", 0.511, 0.1173, 0.7574], ["Al", 0.8434, 0.9484, 0.7169], ["O", 0.2801, 0.1331, 0.2603], ["O", 0.8069, 0.7623, 0.9681], ["Al", 0.2103, 0.8424, 0.0539], ["O", 0.6244, 0.2221, 0.6987], ["Al", 0.9802, 0.2138, 0.371], ["O", 0.6381, 0.4918, 0.7188], ["Al", 0.2632, 0.5455, 0.7837], ["Al", 0.7529, 0.8336, 0.349], ["Al", 0.2851, 0.3594, 0.6101], ["Al", 0.6327, 0.3501, 0.8019], ["O", 0.3091, 0.3018, 0.999], ["O", 0.2358, 0.928, 0.1804], ["O", 0.3491, 0.388, 0.7597], ["O", 0.9457, 0.1325, 0.244], ["O", 0.7223, 0.9107, 0.6204], ["Al", 0.1073, 0.1449, 0.5543], ["O", 0.5787, 0.306, 0.3282], ["Si", 0.857, 0.0229, 0.2189], ["O", 0.8669, 0.927, 0.3164], ["Al", 0.366, 0.9483, 0.8796], ["Al", 0.3912, 0.1069, 0.5018], ["O", 0.3047, 0.0406, 0.0034]]}, "run_times": ["r²SCAN and HSE06 on the channel's crystal in our DFT code (8 atoms): 8 s on 16 vCPUs (Intel Xeon).", "melt and quench of the insulator on the channel with PET-MAD, 10 runs (292 atoms): 737 to 6,252 s each on 16 vCPUs (AMD EPYC, Intel Xeon).", "r²SCAN relaxation of the stack in our DFT code, 10 runs (388 atoms): 120 to 407 s each on 16 vCPUs (AMD EPYC, Intel Xeon).", "melt, quench and vibrations of the glass with PET-MAD, on its energy's gradient, 6 runs (125 atoms): 4,463 to 4,611 s each on 4 vCPUs (AMD EPYC).", "r²SCAN relaxation of the glass in our DFT code, 6 runs (125 atoms): 143 to 1,448 s each on 16 vCPUs (AMD EPYC, Intel Xeon).", "levels of the glass in our DFT code, once with HSE06 and twice with dielectric-dependent PBE0, 6 runs (125 atoms): 157 to 767 s each on 16 vCPUs (AMD EPYC, Intel Xeon)."]}